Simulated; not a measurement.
{"formula": "FeAsO4", "space_group": "P3_121", "property": "band gap", "method": {"name": "HSE06, without phonons or spin–orbit coupling", "program": "dft", "known_error": "In our tests on 44 magnetic insulators of 3d metals, HSE06 missed the measured gap, mostly an edge of absorption, by 0.7 eV on average, and was usually too wide."}, "notes": ["Whether the gap is direct is judged in the zone of the magnetic cell, which is twice as large as the crystal's primitive cell and folds its bands.", "Excitations within a partly filled d shell can absorb light far below this gap.", "The remaining notes are on the crystal's structure and ground state.", "r²SCAN+U can choose the wrong magnetic order, or give one to a crystal that really has none."], "caution": "The crystal's structure or ground state is in some doubt; see the notes after the results.", "values": {"band_gap_eV": 4.45, "gap_type": "direct", "least_direct_gap_eV": 4.45, "sizes_of_the_largest_moments_within_atomic_spheres_μB": {"Fe": 3.88, "O": 0.12}}, "measured": ["Measured on FeAsO4 (P21/c): ordered moment 4.01 μB (for Fe, 4.2 K, time-of-flight neutron powder diffraction)."], "structure": {"cell": {"a": 5.134, "c": 11.617}, "sites": [["Fe", "3a", 0.4507, 0, "1/3"], ["As", "3b", 0.4467, 0, "5/6"], ["O", "6c", 0.0874, 0.6801, 0.2803], ["O", "6c", 0.1102, 0.7113, 0.7939]], "relaxed_in": "r²SCAN+U (U = 2.5 eV on Fe)", "starting_structure": "a guess, made by putting other elements into another crystal's structure, and relaxing or resizing it with learned potentials"}, "ground_state": {"method": "r²SCAN+U", "program": "dft", "energy_above_hull_meV_per_atom": 27, "band_gap_eV": 3.26, "magnetic_order": "antiferromagnetic"}, "notes_on_the_results": {"notes": ["The remaining notes are on the crystal's structure and ground state.", "The crystal lies 27 meV per atom above another structure of this formula, one from our own calculations in space group Pbcn.", "Another structure of this formula, a measured one (COD 1544550) in space group P2_1/c, lies 24 meV per atom below the crystal."]}, "run_times": {"this_property": ["HSE06 single point with band energies (36 atoms, 16 k-points, bands at 4 k-points, spin-polarised): 93 s on 32 vCPUs (AMD EPYC)."]}}